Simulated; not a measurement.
{"material": "Ni on AlN(000-1)", "family": "contacts to nitride semiconductors", "design": {"semiconductor": "AlN", "face": "(000-1)", "contact": "Ni"}, "name": "Ni on AlN(000-1)", "semiconductor": "AlN", "semiconductor_face": "(000-1)", "contact": "Ni", "contact_structure": "fcc", "contact_space_group": "Fm-3m", "spin": "collinear, started from parallel moments", "terminating_element": null, "segregated_element": null, "method": "Periodic cells of alternating semiconductor and contact, each with two interfaces and its own orientation of the contact, which takes the strain. The learned potential PET-MAD chose each cell's endings and arrangement. Our DFT code then relaxed all but the semiconductor's middle in r²SCAN (PAW, 480 eV). A barrier joins r²SCAN's Fermi level to the bulk's HSE06 band edges through the electrostatic potential in that middle, with spin–orbit coupling in the valence edge. It is the named face's, and the interface energy is the mean of that face's and the opposite one's. The interface energy is against the bulk semiconductor and the strained contact, whose strain energy is r²SCAN's, at the chemical potentials given, which are in the middle of any range that is left free, and against the pure element for any added atoms. What any stress in that crystal adds to their difference is taken out. The comparison with measurements doesn't test that strain energy. The interface energy with no reservoir has each cell at the potentials that favour it least, of those that the two crystals allow. A relaxation has settled once its forces are under 0.12 eV/Å and the next step promises under 0.03 eV, or once they are under 0.35 eV/Å and two steps have gained under 0.03 eV.", "check_against_measurements": {"summary": "This method failed its comparison with measurements on such contacts. Against published electron barriers of 13 contacts on GaN and AlN, it was 1.16 eV off (root mean square), though studies of n-type and p-type layers differ by more than that among themselves. Within one study, the difference between two contacts was 1.00 eV off, which is worse than the 0.42 eV of predicting none. AlGaN₂, BN, most compounds and interface energies are unchecked. That comparison came before the search was made to favour stoichiometric faces, and a rerun of most of its cases was still worse than predicting none. The calculated gaps of GaN and AlN are 3.15 and 5.61 eV, against a measured 3.43 (Liu et al., MRS Proceedings) and 6.02 (Physical Review B 82, 075208, 2010). So these values are this method's, and aren't known to be a real contact's.", "properties": {}}, "notes": ["on this polar face the barrier is rough, as the potential's slope in the semiconductor's middle is followed in a straight line to the face", "every interface is clean and at 0 K; the search lets the outer 3 to 4 Å of each crystal mix, which for a reactive metal can take up most or all of the contact, as that may be only 11 Å thick", "the search is short and can miss the lowest arrangement, and the barriers have no image lowering or band bending", "the k-mesh is shifted to leave out the zone's centre, so states at a band's very edge aren't sampled; a negative barrier means that the Fermi level lies in the band, and its size is rough", "VASP supplied the band edges' small steps from the k-mesh to the true extrema, and the spin–orbit shift", "in choosing the cells, any more or less N than a stoichiometric face has was priced at whichever end of the semiconductor's range of chemical potentials favours it least", "the search could add or remove outer atoms, so the element that meets the contact needn't be the one that usually ends this face"], "electron_barrier_eV": 3.25, "hole_barrier_eV": 2.35, "hse06_band_gap_eV": 5.61, "interface_energy_J_per_m2": 2.45, "interface_energy_with_no_reservoir_J_per_m2": 2.45, "values_are": "means over the cells", "cells_without_a_result": 0, "barrier_standard_error_eV": 0.16, "barrier_standard_error_is": "from the 0.27 eV by which such a contact's cells usually scatter", "chemical_potentials_against_the_elements_eV": {"Al": -1.63, "N": -1.63, "Ni": 0.0}, "cells": [{"contact_face": "(111)", "contact_strains_percent": [-3.5, -3.5], "area_angstrom2": 58.5, "formula": "Al63N63Ni84", "electron_barrier_eV": 3.24, "hole_barrier_eV": 2.36, "interface_energy_J_per_m2": 2.27, "rough_electron_barrier_at_the_opposite_face_eV": 3.31, "k_mesh": [4, 4, 1], "largest_force_eV_per_angstrom": 0.105, "relaxation_settled": true, "thickest_mixed_layer_angstrom": 0.0, "contact_atoms": 84, "contact_atoms_over_3.6_angstrom_from_the_semiconductors": 60, "structure_from_the_learned_potential": {"lattice_angstrom": [[6.212, 5.38, 0.0], [-7.765, 2.69, 0.0], [2.92, 0.225, 36.922]], "species": ["Ni", "Ni", "Ni", "Ni", "Ni", "Ni", "Ni", "Ni", "Ni", "Ni", "Ni", "Ni", "Ni", "Ni", "Ni", "Ni", "Ni", "Ni", "Ni", "Ni", "Ni", "Ni", "Ni", "Ni", "Al", "Al", "Al", "Al", "Al", "Al", "Al", "N", "N", "N", "N", "N", "N", "N", "Al", "Al", "Al", "Al", "Al", "Al", "Al", "N", "N", "N", "N", "N", "N", "N", "Al", "Al", "Al", "Al", "Al", "Al", "Al", "N", "N", "N", "N", "N", "N", "N", "Al", "Al", "Al", "Al", "Al", "Al", "Al", "N", "N", "N", "N", "N", "N", "N", "Al", "Al", "Al", "Al", "Al", "Al", "Al", "N", "N", "N", "N", "N", "N", "N", "Al", "Al", "Al", "Al", "Al", "Al", "Al", "N", "N", "N", "N", "N", "N", "N", "Al", "Al", "Al", "Al", "Al", "Al", "Al", "N", "N", "N", "N", "N", "N", "N", "Al", "Al", "Al", "Al", "Al", "Al", "Al", "N", "N", "N", "N", "N", "N", "N", "Al", "Al", "Al", "Al", "Al", "Al", "Al", "N", "N", "N", "N", "N", "N", "N", "Ni", "Ni", "Ni", "Ni", "Ni", "Ni", "Ni", "Ni", "Ni", "Ni", "Ni", "Ni", "Ni", "Ni", "Ni", "Ni", "Ni", "Ni", "Ni", "Ni", "Ni", "Ni", "Ni", "Ni", "Ni", "Ni", "Ni", "Ni", "Ni", "Ni", "Ni", "Ni", "Ni", "Ni", "Ni", "Ni", "Ni", "Ni", "Ni", "Ni", "Ni", "Ni", "Ni", "Ni", "Ni", "Ni", "Ni", "Ni", "Ni", "Ni", "Ni", "Ni", "Ni", "Ni", "Ni", "Ni", "Ni", "Ni", "Ni", "Ni"], "cartesian_positions_angstrom": [[-2.974, 3.199, -14.682], [-1.409, 1.399, -14.678], [-0.63, 3.656, -14.667], [2.474, 6.333, -14.631], [-2.193, 5.436, -14.621], [-5.305, 2.754, -14.607], [0.913, 1.861, -14.607], [-1.415, 7.675, -14.601], [0.147, 5.892, -14.598], [4.024, 4.53, -14.582], [-4.532, 4.994, -14.574], [1.701, 4.102, -14.561], [-1.672, 2.748, -12.702], [-3.99, 2.304, -12.625], [3.772, 5.899, -12.612], [-3.215, 4.526, -12.603], [-0.129, 0.96, -12.597], [-0.897, 4.983, -12.596], [0.641, 3.198, -12.565], [-2.442, 6.778, -12.527], [-0.118, 7.233, -12.528], [1.439, 5.449, -12.516], [-5.556, 4.087, -12.516], [2.99, 3.646, -12.436], [-1.551, 8.057, -10.299], [0.003, 5.382, -10.296], [-1.553, 2.686, -10.298], [-4.67, 2.694, -10.295], [-3.099, 5.392, -10.294], [3.092, 5.378, -10.293], [1.557, 2.68, -10.29], [-3.108, 3.59, -9.679], [-1.558, 0.89, -9.677], [3.104, 3.586, -9.676], [0.003, 3.583, -9.677], [1.551, 6.277, -9.664], [-6.215, 3.585, -9.662], [-1.551, 6.274, -9.659], [-3.107, 3.587, -7.762], [-1.554, 0.896, -7.76], [-0.0, 3.586, -7.76], [3.105, 3.587, -7.754], [-6.213, 3.586, -7.75], [1.551, 6.276, -7.751], [-1.554, 6.276, -7.749], [-1.554, 2.689, -7.18], [3.105, 5.379, -7.176], [1.553, 2.69, -7.175], [-3.108, 5.379, -7.176], [-4.658, 2.69, -7.174], [-0.001, 5.377, -7.173], [-0.002, 0.001, -7.173], [-4.658, 2.69, -5.269], [-3.106, 5.379, -5.27], [-1.553, 2.69, -5.273], [0.0, 5.379, -5.268], [-0.0, 0.0, -5.268], [1.553, 2.69, -5.269], [3.107, 5.379, -5.27], [-6.212, 3.586, -4.684], [3.105, 3.586, -4.684], [-3.106, 3.586, -4.684], [-1.554, 6.275, -4.684], [-1.554, 0.897, -4.684], [-0.001, 3.585, -4.684], [1.553, 6.275, -4.684], [-6.212, 3.586, -2.781], [3.106, 3.586, -2.781], [-3.106, 3.586, -2.781], [-1.553, 6.276, -2.781], [-1.553, 0.897, -2.781], [0.0, 3.586, -2.781], [1.553, 6.276, -2.781], [-4.659, 2.69, -2.193], [-3.106, 5.38, -2.193], [-1.553, 2.69, -2.193], [0.0, 5.38, -2.193], [0.0, 0.0, -2.193], [1.553, 2.69, -2.193], [3.106, 5.38, -2.193], [-4.659, 2.69, -0.294], [-3.106, 5.38, -0.294], [-1.553, 2.69, -0.294], [0.0, 5.38, -0.294], [0.0, 0.0, -0.294], [1.553, 2.69, -0.294], [3.106, 5.38, -0.294], [-6.212, 3.586, 0.294], [3.106, 3.586, 0.294], [-3.106, 3.586, 0.294], [-1.553, 6.276, 0.294], [-1.553, 0.897, 0.294], [0.0, 3.586, 0.294], [1.553, 6.276, 0.294], [-6.212, 3.586, 2.193], [3.106, 3.586, 2.193], [-3.106, 3.586, 2.193], [-1.553, 6.276, 2.193], [-1.553, 0.897, 2.193], [0.0, 3.586, 2.193], [1.553, 6.276, 2.193], [-4.659, 2.69, 2.781], [-3.106, 5.38, 2.781], [-1.553, 2.69, 2.781], [0.0, 5.38, 2.781], [0.0, 0.0, 2.781], [1.553, 2.69, 2.781], [3.106, 5.38, 2.781], [-4.657, 2.69, 4.672], [-3.106, 5.379, 4.686], [-1.553, 2.688, 4.675], [0.001, 5.381, 4.675], [0.004, 0.001, 4.681], [1.555, 2.69, 4.674], [3.107, 5.381, 4.681], [-6.204, 3.588, 5.278], [3.1, 3.588, 5.276], [-3.107, 3.577, 5.279], [-1.548, 6.276, 5.275], [-1.551, 0.899, 5.277], [0.0, 3.585, 5.272], [1.55, 6.281, 5.276], [0.001, 3.585, 7.16], [1.549, 6.282, 7.168], [-6.204, 3.589, 7.17], [-1.551, 0.902, 7.174], [-1.546, 6.276, 7.173], [3.1, 3.588, 7.174], [-3.105, 3.578, 7.174], [-3.106, 5.371, 7.722], [0.013, 0.012, 7.75], [3.095, 5.39, 7.753], [0.012, 5.368, 7.776], [1.539, 2.686, 7.784], [-1.541, 2.697, 7.785], [-4.661, 2.686, 7.816], [-3.097, 5.376, 9.609], [-0.001, 0.004, 9.639], [3.104, 5.375, 9.644], [0.003, 5.372, 9.668], [1.552, 2.691, 9.676], [-1.54, 2.692, 9.681], [-4.648, 2.684, 9.723], [-1.554, 6.284, 10.099], [3.12, 3.574, 10.114], [-1.56, 0.889, 10.168], [-3.079, 3.597, 10.237], [-6.216, 3.598, 10.322], [1.542, 6.252, 10.322], [0.008, 3.589, 10.378], [-1.846, 6.51, 11.965], [3.522, 3.481, 11.974], [4.417, 5.72, 12.0], [-2.713, 4.284, 12.036], [2.027, 5.291, 12.071], [0.53, 0.717, 12.086], [-5.02, 3.894, 12.086], [0.497, 6.97, 12.096], [-0.337, 4.715, 12.134], [-3.404, 2.104, 12.195], [1.217, 3.022, 12.199], [-1.074, 2.521, 12.243], [-2.906, 5.678, 14.039], [3.319, 4.783, 14.062], [5.65, 5.216, 14.064], [-0.582, 6.112, 14.103], [2.541, 2.548, 14.126], [-5.999, 2.969, 14.15], [-3.687, 3.444, 14.156], [-2.115, 1.626, 14.184], [1.761, 6.568, 14.179], [-1.366, 3.882, 14.184], [0.984, 4.342, 14.182], [0.22, 2.073, 14.208], [-1.613, 5.23, 16.165], [-4.709, 2.534, 16.202], [-0.831, 7.465, 16.163], [4.608, 4.328, 16.129], [2.283, 3.883, 16.172], [-3.928, 4.782, 16.16], [1.512, 1.638, 16.194], [-0.825, 1.179, 16.193], [3.055, 6.112, 16.187], [0.716, 5.675, 16.192], [-0.054, 3.431, 16.212], [-2.384, 2.979, 16.209], [-1.864, 6.568, 18.213], [-4.964, 3.876, 18.224], [0.47, 0.734, 18.221], [4.352, 5.668, 18.22], [2.021, 5.222, 18.223], [3.578, 3.432, 18.205], [1.247, 2.981, 18.217], [-1.088, 2.53, 18.233], [-3.416, 2.081, 18.241], [0.465, 7.012, 18.231], [-0.316, 4.776, 18.226], [-2.642, 4.329, 18.227], [5.648, 5.214, 20.273], [2.545, 2.532, 20.239], [0.21, 2.078, 20.236], [-2.119, 1.634, 20.274], [1.765, 6.561, 20.279], [3.327, 4.776, 20.262], [0.987, 4.326, 20.24], [-1.354, 3.88, 20.262], [-3.676, 3.428, 20.279], [-6.001, 2.967, 20.262], [-0.573, 6.113, 20.277], [-2.897, 5.674, 20.278]]}, "structure_relaxed_in_r2scan": {"lattice_angstrom": [[6.212, 5.38, 0.0], [-7.765, 2.69, 0.0], [2.925, 0.194, 37.069]], "species": ["Ni", "Ni", "Ni", "Ni", "Ni", "Ni", "Ni", "Ni", "Ni", "Ni", "Ni", "Ni", "Ni", "Ni", "Ni", "Ni", "Ni", "Ni", "Ni", "Ni", "Ni", "Ni", "Ni", "Ni", "Al", "Al", "Al", "Al", "Al", "Al", "Al", "N", "N", "N", "N", "N", "N", "N", "Al", "Al", "Al", "Al", "Al", "Al", "Al", "N", "N", "N", "N", "N", "N", "N", "Al", "Al", "Al", "Al", "Al", "Al", "Al", "N", "N", "N", "N", "N", "N", "N", "Al", "Al", "Al", "Al", "Al", "Al", "Al", "N", "N", "N", "N", "N", "N", "N", "Al", "Al", "Al", "Al", "Al", "Al", "Al", "N", "N", "N", "N", "N", "N", "N", "Al", "Al", "Al", "Al", "Al", "Al", "Al", "N", "N", "N", "N", "N", "N", "N", "Al", "Al", "Al", "Al", "Al", "Al", "Al", "N", "N", "N", "N", "N", "N", "N", "Al", "Al", "Al", "Al", "Al", "Al", "Al", "N", "N", "N", "N", "N", "N", "N", "Al", "Al", "Al", "Al", "Al", "Al", "Al", "N", "N", "N", "N", "N", "N", "N", "Ni", "Ni", "Ni", "Ni", "Ni", "Ni", "Ni", "Ni", "Ni", "Ni", "Ni", "Ni", "Ni", "Ni", "Ni", "Ni", "Ni", "Ni", "Ni", "Ni", "Ni", "Ni", "Ni", "Ni", "Ni", "Ni", "Ni", "Ni", "Ni", "Ni", "Ni", "Ni", "Ni", "Ni", "Ni", "Ni", "Ni", "Ni", "Ni", "Ni", "Ni", "Ni", "Ni", "Ni", "Ni", "Ni", "Ni", "Ni", "Ni", "Ni", "Ni", "Ni", "Ni", "Ni", "Ni", "Ni", "Ni", "Ni", "Ni", "Ni"], "cartesian_positions_angstrom": [[-2.971, 3.202, -14.717], [-1.411, 1.402, -14.712], [-0.632, 3.652, -14.704], [2.47, 6.334, -14.684], [-2.194, 5.441, -14.676], [-5.302, 2.754, -14.661], [0.918, 1.859, -14.668], [-1.414, 7.678, -14.658], [0.144, 5.891, -14.656], [4.02, 4.538, -14.656], [-4.527, 4.996, -14.651], [1.698, 4.098, -14.649], [-1.674, 2.743, -12.713], [-3.995, 2.298, -12.661], [3.769, 5.892, -12.647], [-3.218, 4.524, -12.642], [-0.126, 0.951, -12.638], [-0.898, 4.98, -12.636], [0.645, 3.191, -12.615], [-2.444, 6.774, -12.588], [-0.119, 7.225, -12.571], [1.436, 5.44, -12.582], [-5.557, 4.082, -12.576], [2.99, 3.638, -12.536], [-1.551, 8.063, -10.304], [0.003, 5.382, -10.304], [-1.552, 2.687, -10.292], [-4.665, 2.694, -10.3], [-3.1, 5.388, -10.293], [3.096, 5.38, -10.292], [1.558, 2.683, -10.29], [-3.106, 3.589, -9.664], [-1.554, 0.893, -9.664], [3.106, 3.587, -9.664], [0.003, 3.585, -9.664], [1.551, 6.278, -9.658], [-6.213, 3.585, -9.656], [-1.55, 6.276, -9.656], [-3.106, 3.587, -7.765], [-1.553, 0.896, -7.764], [0.0, 3.586, -7.764], [3.106, 3.587, -7.76], [-6.211, 3.585, -7.758], [1.552, 6.276, -7.759], [-1.552, 6.277, -7.758], [-1.553, 2.689, -7.169], [3.106, 5.379, -7.168], [1.554, 2.69, -7.168], [-3.106, 5.38, -7.168], [-4.658, 2.69, -7.167], [-0.0, 5.378, -7.167], [-0.0, 0.0, -7.166], [-4.658, 2.69, -5.27], [-3.106, 5.379, -5.27], [-1.553, 2.69, -5.272], [-0.0, 5.379, -5.27], [-0.0, 0.0, -5.27], [1.553, 2.69, -5.27], [3.106, 5.38, -5.271], [-6.211, 3.587, -4.678], [3.106, 3.586, -4.678], [-3.106, 3.586, -4.678], [-1.553, 6.276, -4.678], [-1.553, 0.897, -4.678], [0.0, 3.586, -4.678], [1.553, 6.276, -4.678], [-6.212, 3.586, -2.781], [3.106, 3.586, -2.781], [-3.106, 3.586, -2.781], [-1.553, 6.276, -2.781], [-1.553, 0.897, -2.781], [0.0, 3.586, -2.781], [1.553, 6.276, -2.781], [-4.659, 2.69, -2.193], [-3.106, 5.38, -2.193], [-1.553, 2.69, -2.193], [0.0, 5.38, -2.193], [0.0, 0.0, -2.193], [1.553, 2.69, -2.193], [3.106, 5.38, -2.193], [-4.659, 2.69, -0.294], [-3.106, 5.38, -0.294], [-1.553, 2.69, -0.294], [0.0, 5.38, -0.294], [0.0, 0.0, -0.294], [1.553, 2.69, -0.294], [3.106, 5.38, -0.294], [-6.212, 3.586, 0.294], [3.106, 3.586, 0.294], [-3.106, 3.586, 0.294], [-1.553, 6.276, 0.294], [-1.553, 0.897, 0.294], [0.0, 3.586, 0.294], [1.553, 6.276, 0.294], [-6.212, 3.586, 2.193], [3.106, 3.586, 2.193], [-3.106, 3.586, 2.193], [-1.553, 6.276, 2.193], [-1.553, 0.897, 2.193], [0.0, 3.586, 2.193], [1.553, 6.276, 2.193], [-4.659, 2.69, 2.781], [-3.106, 5.38, 2.781], [-1.553, 2.69, 2.781], [0.0, 5.38, 2.781], [0.0, 0.0, 2.781], [1.553, 2.69, 2.781], [3.106, 5.38, 2.781], [-4.659, 2.688, 4.676], [-3.106, 5.376, 4.687], [-1.554, 2.686, 4.678], [-0.002, 5.379, 4.677], [0.001, -0.002, 4.684], [1.554, 2.689, 4.677], [3.105, 5.378, 4.684], [-6.206, 3.587, 5.265], [3.102, 3.584, 5.266], [-3.107, 3.577, 5.266], [-1.55, 6.274, 5.267], [-1.553, 0.896, 5.267], [-0.001, 3.584, 5.261], [1.548, 6.278, 5.264], [-0.0, 3.581, 7.156], [1.548, 6.274, 7.163], [-6.209, 3.585, 7.164], [-1.551, 0.897, 7.171], [-1.549, 6.27, 7.172], [3.099, 3.583, 7.171], [-3.106, 3.577, 7.167], [-3.108, 5.368, 7.715], [0.01, 0.002, 7.731], [3.096, 5.384, 7.73], [0.008, 5.363, 7.76], [1.538, 2.683, 7.76], [-1.545, 2.694, 7.759], [-4.662, 2.682, 7.776], [-3.105, 5.374, 9.615], [-0.001, -0.005, 9.634], [3.103, 5.372, 9.632], [-0.002, 5.368, 9.667], [1.552, 2.685, 9.667], [-1.552, 2.685, 9.665], [-4.658, 2.68, 9.685], [-1.559, 6.277, 10.112], [3.114, 3.576, 10.116], [-1.561, 0.885, 10.142], [-3.096, 3.586, 10.218], [-6.216, 3.588, 10.276], [1.545, 6.257, 10.276], [0.001, 3.577, 10.354], [-1.847, 6.548, 12.029], [3.519, 3.492, 12.032], [4.404, 5.746, 12.032], [-2.7, 4.307, 12.078], [2.011, 5.318, 12.109], [0.526, 0.752, 12.131], [-5.024, 3.917, 12.132], [0.493, 7.004, 12.164], [-0.331, 4.751, 12.197], [-3.399, 2.132, 12.218], [1.211, 3.049, 12.251], [-1.064, 2.557, 12.282], [-2.907, 5.699, 14.103], [3.322, 4.805, 14.116], [5.643, 5.238, 14.122], [-0.578, 6.139, 14.163], [2.537, 2.568, 14.174], [-6.007, 2.994, 14.203], [-3.688, 3.466, 14.194], [-2.116, 1.656, 14.203], [1.765, 6.592, 14.221], [-1.363, 3.911, 14.239], [0.992, 4.362, 14.241], [0.212, 2.096, 14.263], [-1.611, 5.241, 16.229], [-4.71, 2.547, 16.257], [-0.833, 7.477, 16.23], [4.607, 4.339, 16.203], [2.286, 3.892, 16.24], [-3.93, 4.791, 16.222], [1.507, 1.649, 16.252], [-0.83, 1.193, 16.246], [3.056, 6.127, 16.235], [0.722, 5.688, 16.25], [-0.053, 3.444, 16.276], [-2.385, 2.993, 16.262], [-1.863, 6.567, 18.278], [-4.963, 3.875, 18.291], [0.47, 0.736, 18.296], [4.352, 5.666, 18.282], [2.023, 5.221, 18.299], [3.578, 3.43, 18.278], [1.248, 2.98, 18.296], [-1.086, 2.53, 18.302], [-3.413, 2.08, 18.301], [0.467, 7.012, 18.295], [-0.312, 4.775, 18.297], [-2.639, 4.326, 18.299], [5.65, 5.201, 20.345], [2.547, 2.514, 20.328], [0.212, 2.063, 20.33], [-2.117, 1.617, 20.348], [1.768, 6.548, 20.352], [3.327, 4.758, 20.344], [0.989, 4.309, 20.334], [-1.347, 3.862, 20.348], [-3.672, 3.411, 20.355], [-5.998, 2.956, 20.345], [-0.567, 6.1, 20.344], [-2.893, 5.655, 20.346]]}}, {"contact_face": "(110)", "contact_strains_percent": [1.6, -3.8], "area_angstrom2": 66.8, "formula": "Al72N72Ni81", "electron_barrier_eV": 3.45, "hole_barrier_eV": 2.16, "interface_energy_J_per_m2": 2.82, "rough_electron_barrier_at_the_opposite_face_eV": 2.62, "k_mesh": [4, 4, 1], "largest_force_eV_per_angstrom": 0.092, "relaxation_settled": true, "thickest_mixed_layer_angstrom": 0.0, "contact_atoms": 81, "contact_atoms_over_3.6_angstrom_from_the_semiconductors": 52, "structure_from_the_learned_potential": {"lattice_angstrom": [[6.212, 5.38, 0.0], [-6.212, 5.38, 0.0], [0.113, -0.03, 35.425]], "species": ["Ni", "Ni", "Ni", "Ni", "Ni", "Ni", "Ni", "Ni", "Ni", "Ni", "Ni", "Ni", "Ni", "Ni", "Ni", "Ni", "Ni", "Ni", "Ni", "Ni", "Ni", "Ni", "Ni", "Ni", "Ni", "Al", "Al", "Al", "Al", "Al", "Al", "Al", "Al", "N", "N", "N", "N", "N", "N", "N", "N", "Al", "Al", "Al", "Al", "Al", "Al", "Al", "Al", "N", "N", "N", "N", "N", "N", "N", "N", "Al", "Al", "Al", "Al", "Al", "Al", "Al", "Al", "N", "N", "N", "N", "N", "N", "N", "N", "Al", "Al", "Al", "Al", "Al", "Al", "Al", "Al", "N", "N", "N", "N", "N", "N", "N", "N", "Al", "Al", "Al", "Al", "Al", "Al", "Al", "Al", "N", "N", "N", "N", "N", "N", "N", "N", "Al", "Al", "Al", "Al", "Al", "Al", "Al", "Al", "N", "N", "N", "N", "N", "N", "N", "N", "Al", "Al", "Al", "Al", "Al", "Al", "Al", "Al", "N", "N", "N", "N", "N", "N", "N", "N", "Al", "Al", "Al", "Al", "Al", "Al", "Al", "Al", "N", "N", "N", "N", "N", "N", "N", "N", "Al", "Al", "Al", "Al", "Al", "Al", "Al", "Al", "N", "N", "N", "N", "N", "N", "N", "N", "Ni", "Ni", "Ni", "Ni", "Ni", "Ni", "Ni", "Ni", "Ni", "Ni", "Ni", "Ni", "Ni", "Ni", "Ni", "Ni", "Ni", "Ni", "Ni", "Ni", "Ni", "Ni", "Ni", "Ni", "Ni", "Ni", "Ni", "Ni", "Ni", "Ni", "Ni", "Ni", "Ni", "Ni", "Ni", "Ni", "Ni", "Ni", "Ni", "Ni", "Ni", "Ni", "Ni", "Ni", "Ni", "Ni", "Ni", "Ni", "Ni", "Ni", "Ni", "Ni", "Ni", "Ni", "Ni", "Ni"], "cartesian_positions_angstrom": [[1.418, 7.63, -14.925], [4.54, 5.002, -14.9], [2.21, 4.305, -14.855], [-2.492, 2.968, -14.848], [-5.565, 5.696, -14.853], [-3.239, 6.317, -14.829], [-0.913, 6.938, -14.816], [-0.156, 3.636, -14.756], [-0.115, 9.017, -13.785], [2.98, 6.282, -13.649], [-0.907, 1.669, -13.579], [-2.412, 8.397, -13.548], [1.44, 2.372, -13.527], [0.622, 5.544, -13.518], [-4.04, 4.316, -13.497], [-1.711, 4.912, -13.438], [1.43, 7.528, -12.541], [-3.214, 6.421, -12.443], [-2.528, 2.864, -12.43], [-5.521, 5.8, -12.418], [4.554, 5.095, -12.429], [-0.9, 6.94, -12.389], [2.242, 4.33, -12.391], [-0.117, 3.565, -12.095], [-0.013, 9.033, -11.611], [1.595, 2.66, -10.431], [0.032, 5.436, -10.416], [3.122, 5.348, -10.309], [-3.121, 5.395, -10.294], [-1.584, 2.682, -10.25], [-1.6, 8.011, -10.237], [1.604, 8.042, -10.187], [-0.032, 0.062, -10.12], [0.014, 3.59, -9.819], [1.577, 6.244, -9.676], [3.095, 3.553, -9.672], [-1.536, 6.226, -9.658], [-3.104, 3.622, -9.652], [-4.659, 6.307, -9.639], [4.615, 6.299, -9.619], [-0.005, 8.959, -9.621], [0.01, 3.592, -7.81], [1.557, 6.256, -7.757], [3.096, 3.58, -7.755], [-1.546, 6.261, -7.746], [-4.651, 6.295, -7.73], [-3.103, 3.603, -7.732], [-0.004, 8.958, -7.711], [4.639, 6.282, -7.713], [-1.539, 2.707, -7.194], [0.006, 5.364, -7.19], [1.559, 8.059, -7.185], [-0.001, 0.002, -7.181], [1.539, 2.704, -7.18], [-1.559, 8.06, -7.178], [3.102, 5.368, -7.165], [-3.107, 5.387, -7.164], [-3.105, 5.382, -5.258], [-1.557, 8.065, -5.263], [-1.545, 2.698, -5.27], [0.002, 5.373, -5.272], [1.557, 8.063, -5.265], [0.002, 0.002, -5.262], [1.547, 2.696, -5.267], [3.104, 5.375, -5.26], [-4.66, 6.28, -4.688], [3.104, 3.583, -4.684], [-3.105, 3.584, -4.691], [-1.549, 6.273, -4.687], [0.0, 8.964, -4.694], [4.658, 6.28, -4.694], [-0.0, 3.588, -4.681], [1.551, 6.273, -4.687], [-4.659, 6.276, -2.781], [3.106, 3.586, -2.781], [-3.106, 3.586, -2.781], [-1.553, 6.276, -2.781], [0.0, 8.966, -2.781], [4.659, 6.276, -2.781], [0.0, 3.586, -2.781], [1.553, 6.276, -2.781], [-3.106, 5.38, -2.193], [-1.553, 8.069, -2.193], [-1.553, 2.69, -2.193], [0.0, 5.38, -2.193], [1.553, 8.069, -2.193], [0.0, 0.0, -2.193], [1.553, 2.69, -2.193], [3.106, 5.38, -2.193], [-3.106, 5.38, -0.294], [-1.553, 8.069, -0.294], [-1.553, 2.69, -0.294], [0.0, 5.38, -0.294], [1.553, 8.069, -0.294], [0.0, 0.0, -0.294], [1.553, 2.69, -0.294], [3.106, 5.38, -0.294], [-4.659, 6.276, 0.294], [3.106, 3.586, 0.294], [-3.106, 3.586, 0.294], [-1.553, 6.276, 0.294], [0.0, 8.966, 0.294], [4.659, 6.276, 0.294], [0.0, 3.586, 0.294], [1.553, 6.276, 0.294], [-4.659, 6.276, 2.193], [3.106, 3.586, 2.193], [-3.106, 3.586, 2.193], [-1.553, 6.276, 2.193], [0.0, 8.966, 2.193], [4.659, 6.276, 2.193], [0.0, 3.586, 2.193], [1.553, 6.276, 2.193], [-3.106, 5.38, 2.781], [-1.553, 8.069, 2.781], [-1.553, 2.69, 2.781], [0.0, 5.38, 2.781], [1.553, 8.069, 2.781], [0.0, 0.0, 2.781], [1.553, 2.69, 2.781], [3.106, 5.38, 2.781], [-3.108, 5.378, 4.683], [-1.546, 8.069, 4.682], [-1.556, 2.69, 4.678], [0.003, 5.378, 4.677], [1.554, 8.07, 4.682], [-0.001, 0.0, 4.681], [1.552, 2.691, 4.68], [3.11, 5.38, 4.677], [-4.664, 6.277, 5.27], [3.11, 3.588, 5.266], [-3.107, 3.582, 5.28], [-1.55, 6.271, 5.265], [0.005, 8.969, 5.283], [4.658, 6.279, 5.285], [-0.006, 3.586, 5.271], [1.558, 6.274, 5.274], [3.118, 3.581, 7.157], [-1.548, 6.266, 7.158], [-0.009, 3.586, 7.165], [-4.673, 6.282, 7.167], [1.565, 6.273, 7.168], [-3.113, 3.584, 7.182], [4.659, 6.289, 7.186], [0.007, 8.968, 7.189], [1.552, 2.706, 7.729], [-3.118, 5.386, 7.732], [-1.546, 8.052, 7.735], [0.018, 5.377, 7.76], [1.556, 8.051, 7.784], [3.116, 5.372, 7.785], [6.198, 5.391, 7.793], [-1.559, 2.7, 7.802], [1.569, 2.72, 9.612], [-3.133, 5.412, 9.624], [-1.524, 8.015, 9.63], [0.022, 5.36, 9.65], [3.132, 5.287, 9.671], [1.552, 8.061, 9.698], [-0.015, 0.015, 9.711], [-1.588, 2.742, 9.723], [-0.009, 8.96, 10.16], [-1.545, 6.222, 10.168], [-4.675, 6.322, 10.18], [3.154, 3.514, 10.197], [-3.156, 3.639, 10.225], [0.013, 3.582, 10.229], [1.604, 6.244, 10.308], [4.606, 6.318, 10.32], [3.08, 6.497, 11.799], [-1.527, 5.363, 11.884], [1.507, 1.726, 11.916], [-3.71, 4.234, 11.969], [-2.605, 8.314, 11.986], [-0.056, 8.957, 12.018], [-0.825, 1.32, 12.04], [0.828, 5.873, 12.049], [0.036, 3.579, 12.167], [-2.191, 2.976, 13.167], [2.187, 4.292, 13.167], [4.541, 4.867, 13.206], [1.588, 7.743, 13.229], [-0.823, 7.079, 13.255], [-5.463, 5.444, 13.275], [-3.119, 6.262, 13.3], [1.462, 2.283, 14.299], [-1.497, 4.925, 14.334], [3.084, 6.315, 14.363], [-0.783, 1.568, 14.398], [0.742, 5.645, 14.408], [-2.425, 8.323, 14.441], [-3.839, 4.252, 14.462], [-0.048, 8.967, 14.472], [-0.018, 3.599, 15.589], [-0.82, 6.954, 15.677], [-3.134, 6.293, 15.677], [2.283, 4.289, 15.638], [1.532, 7.632, 15.666], [4.624, 4.96, 15.656], [-2.325, 2.918, 15.645], [-5.445, 5.628, 15.673], [0.742, 5.603, 16.889], [-0.027, 8.982, 16.886], [-2.355, 8.316, 16.902], [3.081, 6.292, 16.865], [-3.906, 4.268, 16.908], [-0.793, 1.601, 16.886], [-1.577, 4.928, 16.878], [1.527, 2.278, 16.873], [1.526, 7.618, 18.092], [-5.458, 5.644, 18.12], [4.637, 4.959, 18.094], [-2.361, 2.934, 18.117], [-3.132, 6.293, 18.129], [-0.026, 3.605, 18.127], [-0.804, 6.937, 18.131], [2.31, 4.271, 18.112], [-3.923, 4.281, 19.375], [1.53, 2.28, 19.385], [-0.803, 1.616, 19.354], [-1.584, 4.931, 19.39], [-2.338, 8.298, 19.373], [0.749, 5.586, 19.371], [-0.024, 8.976, 19.281], [3.087, 6.286, 19.319]]}, "structure_relaxed_in_r2scan": {"lattice_angstrom": [[6.212, 5.38, 0.0], [-6.212, 5.38, 0.0], [0.098, -0.031, 35.635]], "species": ["Ni", "Ni", "Ni", "Ni", "Ni", "Ni", "Ni", "Ni", "Ni", "Ni", "Ni", "Ni", "Ni", "Ni", "Ni", "Ni", "Ni", "Ni", "Ni", "Ni", "Ni", "Ni", "Ni", "Ni", "Ni", "Al", "Al", "Al", "Al", "Al", "Al", "Al", "Al", "N", "N", "N", "N", "N", "N", "N", "N", "Al", "Al", "Al", "Al", "Al", "Al", "Al", "Al", "N", "N", "N", "N", "N", "N", "N", "N", "Al", "Al", "Al", "Al", "Al", "Al", "Al", "Al", "N", "N", "N", "N", "N", "N", "N", "N", "Al", "Al", "Al", "Al", "Al", "Al", "Al", "Al", "N", "N", "N", "N", "N", "N", "N", "N", "Al", "Al", "Al", "Al", "Al", "Al", "Al", "Al", "N", "N", "N", "N", "N", "N", "N", "N", "Al", "Al", "Al", "Al", "Al", "Al", "Al", "Al", "N", "N", "N", "N", "N", "N", "N", "N", "Al", "Al", "Al", "Al", "Al", "Al", "Al", "Al", "N", "N", "N", "N", "N", "N", "N", "N", "Al", "Al", "Al", "Al", "Al", "Al", "Al", "Al", "N", "N", "N", "N", "N", "N", "N", "N", "Al", "Al", "Al", "Al", "Al", "Al", "Al", "Al", "N", "N", "N", "N", "N", "N", "N", "N", "Ni", "Ni", "Ni", "Ni", "Ni", "Ni", "Ni", "Ni", "Ni", "Ni", "Ni", "Ni", "Ni", "Ni", "Ni", "Ni", "Ni", "Ni", "Ni", "Ni", "Ni", "Ni", "Ni", "Ni", "Ni", "Ni", "Ni", "Ni", "Ni", "Ni", "Ni", "Ni", "Ni", "Ni", "Ni", "Ni", "Ni", "Ni", "Ni", "Ni", "Ni", "Ni", "Ni", "Ni", "Ni", "Ni", "Ni", "Ni", "Ni", "Ni", "Ni", "Ni", "Ni", "Ni", "Ni", "Ni"], "cartesian_positions_angstrom": [[1.433, 7.66, -15.01], [4.546, 4.977, -14.99], [2.217, 4.295, -14.96], [-2.46, 2.959, -14.965], [-5.552, 5.669, -14.962], [-3.226, 6.322, -14.933], [-0.901, 6.975, -14.93], [-0.129, 3.628, -14.884], [-0.111, 9.021, -13.816], [2.989, 6.286, -13.727], [-0.902, 1.646, -13.672], [-2.425, 8.368, -13.618], [1.453, 2.337, -13.617], [0.644, 5.586, -13.646], [-4.013, 4.31, -13.635], [-1.704, 4.939, -13.603], [1.44, 7.569, -12.617], [-3.214, 6.359, -12.508], [-2.492, 2.899, -12.511], [-5.54, 5.74, -12.527], [4.548, 5.05, -12.512], [-0.885, 6.92, -12.472], [2.227, 4.327, -12.467], [-0.132, 3.618, -12.342], [-0.034, 9.012, -11.611], [1.583, 2.692, -10.409], [0.029, 5.418, -10.389], [3.122, 5.33, -10.329], [-3.126, 5.41, -10.296], [-1.582, 2.699, -10.281], [-1.608, 7.992, -10.238], [1.61, 8.033, -10.206], [-0.029, 0.07, -10.156], [0.008, 3.591, -9.771], [1.58, 6.239, -9.67], [3.102, 3.549, -9.652], [-1.536, 6.221, -9.639], [-3.108, 3.628, -9.655], [-4.667, 6.323, -9.64], [4.616, 6.308, -9.639], [-0.003, 8.961, -9.626], [0.006, 3.59, -7.808], [1.558, 6.256, -7.766], [3.098, 3.578, -7.755], [-1.544, 6.259, -7.746], [-4.656, 6.298, -7.743], [-3.105, 3.604, -7.748], [-0.004, 8.961, -7.735], [4.639, 6.285, -7.74], [-1.546, 2.706, -7.185], [0.008, 5.366, -7.177], [1.557, 8.061, -7.182], [-0.005, 0.005, -7.179], [1.54, 2.704, -7.168], [-1.555, 8.06, -7.17], [3.105, 5.37, -7.162], [-3.111, 5.389, -7.16], [-3.108, 5.382, -5.261], [-1.555, 8.066, -5.265], [-1.548, 2.697, -5.273], [0.002, 5.374, -5.271], [1.555, 8.065, -5.271], [-0.001, 0.002, -5.269], [1.546, 2.696, -5.267], [3.105, 5.377, -5.264], [-4.662, 6.28, -4.685], [3.105, 3.584, -4.682], [-3.106, 3.586, -4.687], [-1.55, 6.274, -4.684], [0.001, 8.966, -4.69], [4.658, 6.28, -4.689], [-0.002, 3.588, -4.678], [1.552, 6.275, -4.684], [-4.659, 6.276, -2.781], [3.106, 3.586, -2.781], [-3.106, 3.586, -2.781], [-1.553, 6.276, -2.781], [0.0, 8.966, -2.781], [4.659, 6.276, -2.781], [0.0, 3.586, -2.781], [1.553, 6.276, -2.781], [-3.106, 5.38, -2.193], [-1.553, 8.069, -2.193], [-1.553, 2.69, -2.193], [0.0, 5.38, -2.193], [1.553, 8.069, -2.193], [0.0, 0.0, -2.193], [1.553, 2.69, -2.193], [3.106, 5.38, -2.193], [-3.106, 5.38, -0.294], [-1.553, 8.069, -0.294], [-1.553, 2.69, -0.294], [0.0, 5.38, -0.294], [1.553, 8.069, -0.294], [0.0, 0.0, -0.294], [1.553, 2.69, -0.294], [3.106, 5.38, -0.294], [-4.659, 6.276, 0.294], [3.106, 3.586, 0.294], [-3.106, 3.586, 0.294], [-1.553, 6.276, 0.294], [0.0, 8.966, 0.294], [4.659, 6.276, 0.294], [0.0, 3.586, 0.294], [1.553, 6.276, 0.294], [-4.659, 6.276, 2.193], [3.106, 3.586, 2.193], [-3.106, 3.586, 2.193], [-1.553, 6.276, 2.193], [0.0, 8.966, 2.193], [4.659, 6.276, 2.193], [0.0, 3.586, 2.193], [1.553, 6.276, 2.193], [-3.106, 5.38, 2.781], [-1.553, 8.069, 2.781], [-1.553, 2.69, 2.781], [0.0, 5.38, 2.781], [1.553, 8.069, 2.781], [0.0, 0.0, 2.781], [1.553, 2.69, 2.781], [3.106, 5.38, 2.781], [-3.109, 5.379, 4.688], [-1.548, 8.069, 4.685], [-1.558, 2.691, 4.679], [0.002, 5.38, 4.678], [1.553, 8.07, 4.684], [-0.003, 0.002, 4.684], [1.551, 2.691, 4.682], [3.109, 5.381, 4.681], [-4.665, 6.28, 5.267], [3.108, 3.588, 5.26], [-3.107, 3.583, 5.274], [-1.549, 6.272, 5.261], [0.005, 8.97, 5.274], [4.657, 6.282, 5.279], [-0.007, 3.587, 5.263], [1.556, 6.274, 5.269], [3.116, 3.581, 7.157], [-1.548, 6.267, 7.16], [-0.012, 3.588, 7.159], [-4.676, 6.286, 7.17], [1.563, 6.273, 7.169], [-3.112, 3.585, 7.181], [4.658, 6.29, 7.186], [0.007, 8.968, 7.182], [1.544, 2.712, 7.729], [-3.119, 5.389, 7.718], [-1.544, 8.056, 7.725], [0.017, 5.374, 7.754], [1.556, 8.055, 7.773], [3.115, 5.37, 7.767], [6.197, 5.388, 7.774], [-1.557, 2.704, 7.797], [1.551, 2.732, 9.621], [-3.135, 5.422, 9.611], [-1.523, 8.022, 9.623], [0.022, 5.36, 9.65], [3.13, 5.293, 9.658], [1.555, 8.066, 9.694], [-0.019, 0.011, 9.696], [-1.587, 2.748, 9.728], [-0.007, 8.962, 10.174], [-1.545, 6.229, 10.157], [-4.682, 6.324, 10.158], [3.15, 3.515, 10.196], [-3.154, 3.655, 10.226], [0.001, 3.592, 10.295], [1.604, 6.25, 10.284], [4.606, 6.312, 10.294], [3.062, 6.439, 11.883], [-1.546, 5.315, 11.891], [1.513, 1.706, 11.93], [-3.78, 4.24, 12.004], [-2.575, 8.309, 12.017], [-0.055, 8.958, 12.068], [-0.849, 1.327, 12.065], [0.831, 5.844, 12.073], [0.045, 3.556, 12.362], [-2.258, 2.961, 13.225], [2.239, 4.305, 13.245], [4.574, 4.874, 13.285], [1.568, 7.709, 13.298], [-0.822, 7.035, 13.31], [-5.471, 5.474, 13.351], [-3.111, 6.261, 13.344], [1.483, 2.283, 14.364], [-1.508, 4.914, 14.403], [3.09, 6.309, 14.445], [-0.778, 1.577, 14.466], [0.742, 5.633, 14.48], [-2.402, 8.319, 14.501], [-3.852, 4.244, 14.516], [-0.044, 8.962, 14.543], [-0.014, 3.592, 15.69], [-0.813, 6.956, 15.76], [-3.129, 6.289, 15.733], [2.283, 4.284, 15.727], [1.534, 7.623, 15.745], [4.628, 4.96, 15.74], [-2.32, 2.915, 15.726], [-5.445, 5.621, 15.756], [0.744, 5.604, 16.982], [-0.023, 8.978, 16.971], [-2.357, 8.314, 16.981], [3.084, 6.289, 16.959], [-3.898, 4.265, 16.978], [-0.789, 1.594, 16.973], [-1.576, 4.937, 16.961], [1.535, 2.258, 16.96], [1.53, 7.626, 18.194], [-5.453, 5.628, 18.204], [4.639, 4.949, 18.197], [-2.352, 2.924, 18.202], [-3.127, 6.289, 18.213], [-0.022, 3.599, 18.221], [-0.803, 6.949, 18.215], [2.307, 4.271, 18.201], [-3.903, 4.281, 19.454], [1.533, 2.261, 19.48], [-0.798, 1.595, 19.454], [-1.577, 4.942, 19.48], [-2.35, 8.297, 19.467], [0.751, 5.6, 19.469], [-0.023, 8.977, 19.4], [3.084, 6.283, 19.441]]}}, {"contact_face": "(111)", "contact_strains_percent": [-4.5, -4.5], "area_angstrom2": 33.4, "formula": "Al36N36Ni49", "electron_barrier_eV": 3.07, "hole_barrier_eV": 2.54, "interface_energy_J_per_m2": 2.26, "rough_electron_barrier_at_the_opposite_face_eV": 3.36, "k_mesh": [6, 6, 1], "largest_force_eV_per_angstrom": 0.116, "relaxation_settled": true, "thickest_mixed_layer_angstrom": 0.0, "contact_atoms": 49, "contact_atoms_over_3.6_angstrom_from_the_semiconductors": 35, "structure_from_the_learned_potential": {"lattice_angstrom": [[6.212, 0.0, 0.0], [3.106, 5.38, 0.0], [0.232, 1.126, 36.978]], "species": ["Ni", "Ni", "Ni", "Ni", "Ni", "Ni", "Ni", "Ni", "Ni", "Ni", "Ni", "Ni", "Ni", "Ni", "Al", "Al", "Al", "Al", "N", "N", "N", "N", "Al", "Al", "Al", "Al", "N", "N", "N", "N", "Al", "Al", "Al", "Al", "N", "N", "N", "N", "Al", "Al", "Al", "Al", "N", "N", "N", "N", "Al", "Al", "Al", "Al", "N", "N", "N", "N", "Al", "Al", "Al", "Al", "N", "N", "N", "N", "Al", "Al", "Al", "Al", "N", "N", "N", "N", "Al", "Al", "Al", "Al", "N", "N", "N", "N", "Al", "Al", "Al", "Al", "N", "N", "N", "N", "Ni", "Ni", "Ni", "Ni", "Ni", "Ni", "Ni", "Ni", "Ni", "Ni", "Ni", "Ni", "Ni", "Ni", "Ni", "Ni", "Ni", "Ni", "Ni", "Ni", "Ni", "Ni", "Ni", "Ni", "Ni", "Ni", "Ni", "Ni", "Ni", "Ni", "Ni", "Ni", "Ni", "Ni", "Ni"], "cartesian_positions_angstrom": [[7.747, 4.509, -14.688], [5.526, 3.733, -14.649], [3.318, 2.974, -14.648], [5.08, 1.44, -14.648], [2.86, 0.671, -14.623], [7.303, 2.196, -14.622], [3.761, 5.281, -14.619], [6.422, 4.757, -12.642], [1.984, 3.24, -12.639], [5.517, 0.155, -12.637], [3.753, 1.692, -12.56], [5.973, 2.461, -12.558], [4.198, 3.999, -12.552], [1.536, 0.925, -12.464], [4.658, 2.688, -10.301], [7.748, 2.689, -10.295], [3.114, 5.364, -10.295], [3.113, 0.013, -10.294], [1.552, 0.896, -9.677], [6.206, 3.593, -9.669], [4.669, 0.895, -9.669], [3.1, 3.577, -9.668], [1.552, 0.897, -7.755], [6.21, 3.588, -7.756], [3.105, 3.584, -7.755], [4.661, 0.897, -7.756], [3.106, 0.002, -7.176], [1.551, 2.689, -7.176], [3.107, 5.378, -7.176], [4.658, 2.689, -7.174], [0.001, -0.001, -5.27], [7.765, 2.69, -5.27], [6.213, 5.38, -5.27], [4.659, 2.69, -5.269], [4.659, 0.896, -4.683], [6.212, 3.586, -4.683], [1.553, 0.896, -4.684], [3.105, 3.586, -4.683], [4.659, 0.897, -2.781], [6.212, 3.586, -2.781], [1.553, 0.897, -2.781], [3.106, 3.586, -2.781], [0.0, 0.0, -2.193], [7.765, 2.69, -2.193], [6.212, 5.38, -2.193], [4.659, 2.69, -2.193], [0.0, 0.0, -0.294], [7.765, 2.69, -0.294], [6.212, 5.38, -0.294], [4.659, 2.69, -0.294], [4.659, 0.897, 0.294], [6.212, 3.586, 0.294], [1.553, 0.897, 0.294], [3.106, 3.586, 0.294], [4.659, 0.897, 2.193], [6.212, 3.586, 2.193], [1.553, 0.897, 2.193], [3.106, 3.586, 2.193], [0.0, 0.0, 2.781], [7.765, 2.69, 2.781], [6.212, 5.38, 2.781], [4.659, 2.69, 2.781], [0.001, -0.0, 4.67], [7.764, 2.691, 4.678], [6.213, 5.377, 4.678], [4.662, 2.691, 4.678], [4.662, 0.895, 5.274], [6.212, 3.586, 5.287], [1.551, 0.894, 5.274], [3.106, 3.589, 5.274], [1.552, 0.896, 7.163], [3.106, 3.588, 7.163], [4.661, 0.896, 7.163], [6.213, 3.586, 7.188], [3.108, 0.015, 7.765], [4.646, 2.683, 7.764], [1.566, 2.681, 7.765], [0.001, -0.001, 7.797], [3.104, 0.003, 9.651], [1.561, 2.689, 9.651], [4.66, 2.681, 9.65], [3.108, 5.377, 9.696], [6.214, 3.584, 10.075], [1.559, 0.899, 10.297], [4.654, 0.895, 10.297], [3.111, 3.576, 10.298], [6.208, 3.583, 11.962], [5.709, 1.291, 12.048], [8.44, 4.297, 12.052], [4.472, 5.161, 12.051], [3.955, 2.863, 12.095], [1.747, 1.992, 12.099], [3.602, 0.516, 12.102], [4.879, 3.851, 14.089], [7.102, 4.599, 14.092], [6.638, 2.3, 14.09], [9.312, 5.377, 14.113], [4.431, 1.551, 14.144], [2.643, 3.063, 14.144], [2.227, 0.758, 14.145], [0.878, 1.024, 16.175], [3.099, 1.791, 16.191], [5.319, 2.563, 16.167], [3.545, 4.099, 16.172], [7.534, 3.327, 16.17], [5.764, 4.862, 16.169], [4.875, 0.252, 16.173], [1.767, 2.048, 18.237], [3.985, 2.817, 18.228], [6.205, 3.583, 18.221], [4.431, 5.123, 18.227], [8.424, 4.352, 18.228], [3.542, 0.509, 18.23], [5.76, 1.28, 18.228], [2.654, 3.073, 20.29], [4.874, 3.841, 20.269], [7.091, 4.604, 20.276], [2.211, 0.768, 20.291], [-0.003, 0.0, 20.277], [4.426, 1.538, 20.277], [6.648, 2.303, 20.289]]}, "structure_relaxed_in_r2scan": {"lattice_angstrom": [[6.212, 0.0, 0.0], [3.106, 5.38, 0.0], [0.251, 1.118, 37.114]], "species": ["Ni", "Ni", "Ni", "Ni", "Ni", "Ni", "Ni", "Ni", "Ni", "Ni", "Ni", "Ni", "Ni", "Ni", "Al", "Al", "Al", "Al", "N", "N", "N", "N", "Al", "Al", "Al", "Al", "N", "N", "N", "N", "Al", "Al", "Al", "Al", "N", "N", "N", "N", "Al", "Al", "Al", "Al", "N", "N", "N", "N", "Al", "Al", "Al", "Al", "N", "N", "N", "N", "Al", "Al", "Al", "Al", "N", "N", "N", "N", "Al", "Al", "Al", "Al", "N", "N", "N", "N", "Al", "Al", "Al", "Al", "N", "N", "N", "N", "Al", "Al", "Al", "Al", "N", "N", "N", "N", "Ni", "Ni", "Ni", "Ni", "Ni", "Ni", "Ni", "Ni", "Ni", "Ni", "Ni", "Ni", "Ni", "Ni", "Ni", "Ni", "Ni", "Ni", "Ni", "Ni", "Ni", "Ni", "Ni", "Ni", "Ni", "Ni", "Ni", "Ni", "Ni", "Ni", "Ni", "Ni", "Ni", "Ni", "Ni"], "cartesian_positions_angstrom": [[7.748, 4.506, -14.72], [5.527, 3.733, -14.696], [3.316, 2.97, -14.695], [5.081, 1.437, -14.696], [2.862, 0.669, -14.673], [7.302, 2.195, -14.674], [3.76, 5.276, -14.672], [6.427, 4.756, -12.668], [1.984, 3.232, -12.666], [5.525, 0.147, -12.664], [3.756, 1.687, -12.598], [5.978, 2.453, -12.601], [4.204, 3.993, -12.597], [1.54, 0.918, -12.54], [4.659, 2.69, -10.302], [7.754, 2.689, -10.298], [3.113, 5.37, -10.298], [3.111, 0.01, -10.298], [1.554, 0.897, -9.666], [6.209, 3.591, -9.661], [4.665, 0.897, -9.661], [3.103, 3.582, -9.66], [1.553, 0.897, -7.763], [6.211, 3.587, -7.763], [3.106, 3.585, -7.763], [4.66, 0.897, -7.763], [3.106, 0.001, -7.168], [1.552, 2.689, -7.168], [3.107, 5.379, -7.168], [4.659, 2.69, -7.166], [0.0, -0.0, -5.272], [7.765, 2.69, -5.272], [6.212, 5.38, -5.272], [4.659, 2.69, -5.271], [4.659, 0.897, -4.677], [6.212, 3.587, -4.677], [1.553, 0.897, -4.677], [3.106, 3.586, -4.677], [4.659, 0.897, -2.781], [6.212, 3.586, -2.781], [1.553, 0.897, -2.781], [3.106, 3.586, -2.781], [0.0, 0.0, -2.193], [7.765, 2.69, -2.193], [6.212, 5.38, -2.193], [4.659, 2.69, -2.193], [0.0, 0.0, -0.294], [7.765, 2.69, -0.294], [6.212, 5.38, -0.294], [4.659, 2.69, -0.294], [4.659, 0.897, 0.294], [6.212, 3.586, 0.294], [1.553, 0.897, 0.294], [3.106, 3.586, 0.294], [4.659, 0.897, 2.193], [6.212, 3.586, 2.193], [1.553, 0.897, 2.193], [3.106, 3.586, 2.193], [0.0, 0.0, 2.781], [7.765, 2.69, 2.781], [6.212, 5.38, 2.781], [4.659, 2.69, 2.781], [-0.001, -0.0, 4.674], [7.762, 2.691, 4.682], [6.211, 5.377, 4.682], [4.659, 2.691, 4.682], [4.66, 0.895, 5.263], [6.21, 3.586, 5.274], [1.549, 0.895, 5.263], [3.104, 3.589, 5.263], [1.55, 0.896, 7.16], [3.103, 3.586, 7.16], [4.657, 0.896, 7.16], [6.209, 3.586, 7.184], [3.104, 0.012, 7.742], [4.645, 2.684, 7.741], [1.561, 2.683, 7.742], [-0.003, -0.0, 7.768], [3.103, 0.002, 9.644], [1.551, 2.687, 9.644], [4.652, 2.688, 9.644], [3.101, 5.379, 9.678], [6.208, 3.586, 10.079], [1.554, 0.898, 10.263], [4.649, 0.899, 10.263], [3.102, 3.58, 10.263], [6.204, 3.589, 12.016], [5.705, 1.295, 12.107], [8.442, 4.305, 12.108], [4.466, 5.17, 12.105], [3.946, 2.869, 12.152], [1.747, 1.995, 12.156], [3.603, 0.526, 12.156], [4.877, 3.851, 14.147], [7.096, 4.606, 14.148], [6.64, 2.307, 14.149], [9.31, 5.381, 14.169], [4.431, 1.552, 14.201], [2.642, 3.07, 14.2], [2.223, 0.762, 14.201], [0.882, 1.022, 16.238], [3.102, 1.791, 16.247], [5.323, 2.563, 16.234], [3.546, 4.099, 16.236], [7.536, 3.328, 16.235], [5.767, 4.862, 16.233], [4.879, 0.253, 16.239], [1.776, 2.042, 18.304], [3.994, 2.812, 18.297], [6.215, 3.579, 18.291], [4.439, 5.118, 18.298], [8.433, 4.348, 18.304], [3.552, 0.505, 18.303], [5.77, 1.274, 18.304], [2.668, 3.067, 20.367], [4.888, 3.836, 20.348], [7.105, 4.6, 20.36], [2.226, 0.762, 20.367], [0.01, -0.006, 20.362], [4.441, 1.533, 20.363], [6.662, 2.298, 20.365]]}}], "notes_on_the_results": {"notes": ["the learned potential has no spin; in r²SCAN the moments were started parallel, and some may have turned over; no other start was tried, though another order may lie lower, and the real crystal may be antiferromagnetic or nonmagnetic"]}, "run_times": ["structure search with the learned potential PET-MAD, 3 runs (121 to 225 atoms): 827 to 1,150 s each on 16 vCPUs (AMD EPYC, Intel Xeon).", "r²SCAN relaxation in our DFT code, 3 runs (121 to 225 atoms): 607 to 973 s each on 16 vCPUs (AMD EPYC, Intel Xeon).", "r²SCAN single point in our DFT code (210 atoms): 4,365 s on 60 vCPUs (Intel Xeon).", "r²SCAN single point in our DFT code (225 atoms): 701 s on 60 vCPUs (Intel Xeon).", "r²SCAN single point in our DFT code (121 atoms): 534 s on 16 vCPUs (AMD EPYC).", "r²SCAN relaxation of the bulk contact, strained and unstrained, in our DFT code, 3 runs (1 atoms): 24 to 159 s each on 4 vCPUs (AMD EPYC, Intel Xeon)."]}